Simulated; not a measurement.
{"formula": "SrSnSe3", "space_group": "Pnma", "property": "band gap under pressure", "method": {"name": "r²SCAN+rVV10, from cells of slightly less and more volume with the shape and atoms relaxed, at 0 K", "program": "dft", "known_error": "In our tests of r²SCAN on nine mostly stiff crystals without moments, the gap's dE/d ln V was on average 1.0 eV from the measured one and its dE/dP 7 meV per GPa, though a soft crystal's error per GPa can be many times that."}, "notes": ["The slopes leave out spin–orbit coupling, which can change them."], "caution": "Some of these results are doubtful; see the notes after them.", "structure": {"cell": {"a": 8.562, "b": 4.06, "c": 14.845}, "sites": [["Sr", "4c", 0.0824, 0.25, 0.1768], ["Sn", "4c", 0.3275, 0.25, 0.9397], ["Se", "4c", 0.1958, 0.25, 0.7816], ["Se", "4c", 0.3545, 0.25, 0.503], ["Se", "4c", 0.4697, 0.25, 0.1075]], "relaxed_in": "r²SCAN+rVV10", "starting_structure": "a guess, made by putting other elements into another crystal's structure, and relaxing or resizing it with learned potentials"}, "values": {"gap_slope_with_pressure_meV_per_GPa": -5.5, "gap_slope_with_log_volume_eV": 0.28, "least_direct_gap_slope_with_log_volume_eV": 0.16, "hydrostatic_bulk_modulus_GPa": 52.1}, "ground_state": {"method": "r²SCAN+rVV10", "program": "dft", "energy_above_hull_meV_per_atom": 2, "band_gap_eV": 0.37, "band_gap_with_spin_orbit_eV": 0.37, "magnetic_order": "none"}, "notes_on_the_results": {"notes": ["With 1% less and more volume (steps of 0.01 in ln V), and the shape and atoms relaxed, the pressure changes by +0.54 and −0.51 GPa, which is a bulk modulus of 52.1 GPa. Each 1% of volume changes a by 0.39%, b by 0.27% and c by 0.35%.", "The r²SCAN+rVV10 gap changes by −3 meV when squeezed and by +3 meV when stretched, so dE/d ln V is 0.28 eV and dE/dP is −5.5 meV per GPa.", "The least direct gap changes by −1 meV when squeezed and by +2 meV when stretched, so its dE/d ln V is 0.16 eV and its dE/dP is −3.2 meV per GPa.", "A slope of under 1 eV in the volume is within the method's error, so even its sign is unsure.", "The remaining notes are on the crystal's structure and ground state.", "In r²SCAN+rVV10, a gap as narrow as this crystal's is often half the real one, or less."]}, "run_times": {"this_property": ["r²SCAN+rVV10 relaxation in a fixed cell, 8 runs (20 atoms, 84 k-points): from 15 s (1 step) to 74 s (5 steps) on 16 vCPUs, summing to 4.3 min.", "r²SCAN+rVV10 single point with band energies, 3 runs (20 atoms, 48 k-points, bands at 49 k-points): 18 to 22 s each on 16 vCPUs (AMD EPYC), summing to 62 s.", "Together these used 85 vCPU-minutes."]}}